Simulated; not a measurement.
{"formula": "K2CrO4", "space_group": "Pnma", "property": "the electronic and static permittivities, Born charges and optical vibrations at Γ", "method": {"name": "the dielectric response, starting from the crystal as relaxed in r²SCAN", "program": "our DFT code", "run_in": "r²SCAN", "as_run": ["Our DFT code calculated the response to a field and the vibrations at Γ by perturbation theory in r²SCAN, for the relaxed crystal."], "by_quantity": ["birefringence: r²SCAN, of the electrons alone, at long wavelengths; in size", "refractive index: r²SCAN, of the electrons alone, at long wavelengths"], "in_general": "Perturbation theory gives the electronic permittivity and, except in most magnets, the Born charges. Where it can't take the ground state's functional, another stands in. Harmonic vibrations give the ions' part. Against measurements, r²SCAN's electronic permittivity was typically 5% off (HSE06's 2%), at worst 31% high or 66% low, and the top frequency 3%. Across 120 crystals, r²SCAN's static permittivity was typically 4% off below 20, and 21% above. Our DFT code gives the electrons' response and force constants. A repeat uses VASP. Our own scripts take slopes where runs give only forces or Berry phases, impose symmetry and sum rules, find the modes, and apply Gonze and Lee's formulas."}, "notes": ["Our DFT code calculated the response to a field and the vibrations at Γ by perturbation theory in r²SCAN, for the relaxed crystal."], "values": {"electronic_permittivity": 2.7, "static_permittivity": 7.1, "refractive_index": 1.642, "birefringence": 0.018, "lowest_optical_vibration_at_Γ_in_cm⁻¹": 24, "highest_vibration_at_Γ_without_the_longitudinal_shift_in_cm⁻¹": 976, "highest_vibration_at_Γ_with_the_longitudinal_shift_in_cm⁻¹": 992}, "structure": {"cell": {"a": 7.632, "b": 5.857, "c": 10.349}, "sites": [["K", "4c", 0.0125, 0.25, 0.1978], ["K", "4c", 0.3363, 0.25, 0.9157], ["Cr", "4c", 0.2713, 0.25, 0.5782], ["O", "4c", 0.1996, 0.25, 0.4282], ["O", "4c", 0.4856, 0.25, 0.581], ["O", "8d", 0.1962, 0.0214, 0.6513]], "relaxed_in": "r²SCAN", "starting_structure": "a measured one from the Crystallography Open Database"}, "notes_on_the_results": {"notes": ["Electronic permittivity ε∞, with the ions held: 2.72 along a, 2.71 along b and 2.66 along c, with a mean of 2.70. Well below the gap and above the vibrations, the mean gives a refractive index of 1.642, and the birefringence is 0.018.", "Born charges in e, as means over directions: K1 +1.30, K2 +1.20 (principal values +1.07, +1.16 and +1.37), Cr +2.75, O1 −1.32 (principal values −2.50, −0.75 and −0.73), O2 −1.28 (principal values −2.61, −0.64 and −0.60), O3 −1.33 (principal values −2.57, −0.73 and −0.68).", "Static permittivity, with the ions free and the cell held: 5.53 along a, 8.49 along b and 7.40 along c, with a mean of 7.14. Of the 4.45 that the ions add to the mean, 0.81 comes from the vibration at 112 cm⁻¹ (kinetic energy 68% K and 23% O), 0.66 from that at 95 cm⁻¹ (75% K and 15% O) and 0.54 from that at 57 cm⁻¹ (91% O). The polar vibrations' mean frequency, weighted by what each adds and taken over inverse squares, is 99 cm⁻¹.", "Optical vibrations at Γ, without the longitudinal shift, run from 24 to 976 cm⁻¹, and number 81. The lowest one's kinetic energy is 56% O, 29% K and 14% Cr, and the highest one's 69% O and 31% Cr. With the field that a long polar wave brings, the highest frequency in any direction is 992 cm⁻¹."]}, "run_times": {"this_calculation": ["Our DFT code, r²SCAN DFPT Γ-point phonons, permittivity and Born charges with their ground state (28 atoms, 24 k-points): 9.5 min on 16 vCPUs (AMD EPYC)."]}}